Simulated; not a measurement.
{"formula": "AgSc(CO3)2", "space_group": "C2/c", "property": "Bader charges", "method": {"name": "r²SCAN, with Bader's analysis of the density", "program": "our DFT code", "known_error": "In our tests on over 100 crystals, our DFT code's and VASP's mean charges of an element differed by 0.01 e in the median, and by about 0.3 e at most, in perchlorates, where our DFT code's match a calculation with all the electrons."}, "notes": ["Sites are numbered by element in the order of the structure's list, and are given only where an element's atoms differ by 0.05 e or more.", "A Bader charge is not an oxidation state: in a salt it's usually smaller, and in an alloy it also counts how the atoms share the space.", "Our own script averages the atoms' charges, and gives any maximum of the density on a bond between two like atoms of a non-metal or metalloid to those atoms.", "The remaining notes are on the crystal's structure and ground state.", "r²SCAN puts Cu's and Ag's filled d levels too high, so such a compound's gap is typically 0.8 to 1.5 eV too narrow, and can close."], "caution": "The crystal's structure or ground state is in some doubt; see the notes after the results.", "structure": {"cell": {"a": 9.02, "b": 8.055, "c": 6.825, "beta": 117.05}, "sites": [["Ag", "4e", 0, 0.0725, 0.25], ["Sc", "4e", 0, 0.5793, 0.25], ["C", "8f", 0.2346, 0.357, 0.2672], ["O", "8f", 0.0846, 0.3755, 0.1069], ["O", "8f", 0.1589, 0.2325, 0.7514], ["O", "8f", 0.2388, 0.0584, 0.5602]], "relaxed_in": "r²SCAN", "starting_structure": "a calculated one from the Alexandria database"}, "values": {"mean_charges_e": {"Ag": 0.73, "Sc": 2.21, "C": 2.38, "O": -1.28}, "charges_of_unlike_sites_e": {"O1": -1.29, "O2": -1.31, "O3": -1.25}, "mean_basin_volumes_Å3": {"Ag": 19.7, "Sc": 8.3, "C": 2.8, "O": 12.8}}, "ground_state": {"method": "r²SCAN", "program": "our DFT code", "energy_above_hull_meV_per_atom": 34, "magnetic_order": "none"}, "notes_on_the_results": {"notes": ["The remaining notes are on the crystal's structure and ground state.", "The crystal lies 34 meV per atom above another structure of this formula, one from our own calculations in space group R-3."]}, "run_times": {"this_property": ["Our DFT code, r²SCAN single point with Bader charges (20 atoms, 175 k-points): 15 s on 16 vCPUs (AMD EPYC)."]}}